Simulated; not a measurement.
{"series": "(Cp)* → cyclo[CCHCHCHCH]* + H* (Cp is cyclopentadienyl, C5H5) on MnP-type RhSi(011)", "what_changes": "the layer that covers the face", "about": "These values are gathered from the members' own records, and the series may have further members that aren't given here. A pair of members is compared in the methods that have both. The methods disagree on it if two put it in opposite orders, each by more than any stated margin, and it's otherwise too close to tell if one is within that margin. Signs are counted likewise. A percentage is null where the mean size is within the margin. Agreement between methods doesn't show that they're right.", "quantities": [{"quantity": "the top above the reactants, in eV", "methods_and_checks": ["Plane-wave PAW DFT. rev-vdW-DF2 made the structures and vibrations, from starts that learned potentials proposed, and r²SCAN+rVV10, optB88-vdW and RPBE are single points on those structures. optB88-vdW is close kin to rev-vdW-DF2, so their agreement shows little. RPBE has no dispersion, so it binds large fragments too weakly, to the slab and to each other. A star marks what is adsorbed. Energies are electronic, with no zero-point energy unless they say so. PET-MAD ran with D3 dispersion. A covered cell keeps its whole layer, and no barrier to getting through that is counted. Against 15 barriers of small molecules on Ru, Rh, Ir and NiAl, derived from measurements (three are those of functionals that match molecular beams, one of them RPBE), the mean absolute error was 0.41 eV (46% of the mean size) in rev-vdW-DF2, 0.50 (55%) in r²SCAN+rVV10, 0.35 (39%) in optB88-vdW and 0.16 (18%) in RPBE. On average rev-vdW-DF2 put the 7 from the gas 0.56 eV (77%) too low, the 5 splittings on the surface 0.29 eV (31%) too low and the 3 recombinations 0.28 eV (22%) too high. In rev-vdW-DF2, 29 differences between them of over 0.2 eV (0.87 on average) were 58% off, and 86% had the right sign. So rev-vdW-DF2 missed our pass mark (0.2 eV and 25%, with differences under 50% off and 85% right in sign). RPBE met it. Trends between faces are barely tested. No measured case had a halogen, a precursor or a large ligand, or was on Mo or a silicide. That check is of clean faces. Among spectators only two values were checked, water's binding among O on Ru and CO's barrier to burning among O on Rh (with 0.44 of a layer, against the measured 0.5), and the mean absolute error was 0.18 eV (20% of the mean size) in rev-vdW-DF2, 0.33 (37%) in r²SCAN+rVV10, 0.18 (21%) in optB88-vdW and 0.27 (30%) in RPBE. These are too few for a pass."], "members": [{"member": "none", "rev-vdW-DF2": 1.19, "r²SCAN+rVV10": 1.31, "optB88-vdW": 1.27, "RPBE": 1.39}, {"member": "Si*, 20 in the cell, or 12.6 a nm²", "note": "Its own record lists doubts.", "rev-vdW-DF2": 1.25, "r²SCAN+rVV10": 1.41, "optB88-vdW": 1.24, "RPBE": 1.3}], "agreement": {"margin": 0.05, "all methods but RPBE": {"on_each_member's_sign": {"agree": 2, "disagree": 0}, "on_each_pair's_order": {"agree": 0, "disagree": 0, "too_close_to_tell": 1}}, "all methods": {"on_each_member's_sign": {"agree": 2, "disagree": 0}, "on_each_pair's_order": {"agree": 0, "disagree": 1}}, "r²SCAN+rVV10 against rev-vdW-DF2": {"on_each_member's_sign": {"agree": 2, "disagree": 0}, "on_each_pair's_order": {"agree": 1, "disagree": 0}, "mean_difference": 0.14, "mean_absolute_difference_as_percent_of_the_mean_size": 11.5, "mean_absolute_difference_in_changes_between_members_as_percent_of_their_mean_size": 66.7}, "optB88-vdW against rev-vdW-DF2": {"on_each_member's_sign": {"agree": 2, "disagree": 0}, "on_each_pair's_order": {"agree": 0, "disagree": 0, "too_close_to_tell": 1}, "mean_difference": 0.035, "mean_absolute_difference_as_percent_of_the_mean_size": 3.7, "mean_absolute_difference_in_changes_between_members_as_percent_of_their_mean_size": 150.0}, "RPBE against rev-vdW-DF2": {"on_each_member's_sign": {"agree": 2, "disagree": 0}, "on_each_pair's_order": {"agree": 0, "disagree": 1}, "mean_difference": 0.125, "mean_absolute_difference_as_percent_of_the_mean_size": 10.2, "mean_absolute_difference_in_changes_between_members_as_percent_of_their_mean_size": 250.0}}}]}